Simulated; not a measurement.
{"property": "formation energy and charge levels of a defect in a 2D semiconductor or insulator", "host": "monolayer HfSe₂ (1T)", "formula": "HfSe2", "defect": "Ir on a site of Hf", "symbol": "Ir_Hf", "series": ["Atoms on a site of Hf, in monolayer HfSe₂, with what is put in changing", "Monolayers with Ir on the site of a cation, with the host changing"], "method": "Plane-wave PAW DFT in our DFT code, on a free-standing monolayer that repeats only in its plane, with no symmetry and no vibrations. r²SCAN+rVV10 made 52 rough relaxations in a cell of 36 sites at one k-point, from different sites, remade bonds, random moves and net spins, and from the lowest neutral shapes among 120 relaxations in a learned potential. The search had no starts from the learned potential PET-MAD. In 3,051 other cases its starts gave a neutral form over 0.1 eV (4% of a typical gap) below the other first starts' in 1.0%, and such a form of another defect in 2.4%. That test covered only neutral states. r²SCAN+rVV10 relaxed the lowest few at each charge in the main cell of 108 sites at Γ, and HSE06, which has no dispersion here, relaxed the lowest few of those, and each charge's shape at the next. r²SCAN+rVV10 also tried HSE06's lowest. rev-vdW-DF2 relaxed only r²SCAN+rVV10's lowest, or failing that HSE06's. Each of these three functionals has its own lattice, which is held. Forces were brought under 0.025 eV/Å. The charges from −2 to +2 were tried. The screened hybrid is a single point on HSE06's structure. It is r²SCAN with a share of exact exchange that follows the sheet's calculated screening, from 8% at short range to 100% at long range. Spin–orbit coupling is only in the values that name it, which are single points with any moment along the normal. Each listed charge's lowest state in the main cell was tested by our DFT code's search for lower electronic states. A charged cell is corrected to a lone defect by our own form of the dielectric-slab correction (after Komsa and others, Phys. Rev. X 4, 031044), with r²SCAN+rVV10's static polarisabilities and the far atoms' potentials.", "lab_check_and_known_error": "This kind missed its lab check for levels, sites and ionisation energies, and passed it for the type of doping. The levels were measured by tunnelling in Mo and W dichalcogenides on substrates, while these sheets are free, and are themselves uncertain by 0.1 to 0.35 eV. With spin–orbit shifts added, HSE06's one-electron levels missed 21 measured depths by 0.30 eV on average (14% of the gap, against a mark of 10%), mostly by being shallower, and ordered 87% of clearly different pairs rightly. Its charge transition levels missed 12 by 0.29 eV (15%), the screened hybrid's by 0.27 (14%), and both ordered only 55% rightly. HSE06 had the measured type of doping in 24 of 26 cases, and the site, shape or spin in 10 of 14, some of them measured on thicker crystals, and two hosts' ionisation energies missed by 3% on average. Before doubtful measurements were set aside those were 25 of 29, 10 of 15 and, for three hosts, 6%. No formation energy was checked against a measurement. In r²SCAN+rVV10, and mostly in Mo and W dichalcogenides, a cell about twice as large moved formation energies and levels by 0.02 eV on average (under 1% of the mean energy or gap), though a shallow carrier's can move by 0.2. In that functional VASP repeated 49 formation energies to 0.02 eV on average (0.7% of their mean size), and 99 levels to under 0.01 eV (0.3% of the gap). In 59 cases from across this kind, a search with three times the starts found an HSE06 state that was over 0.1 eV lower (4% of a typical gap) at 10 of 195 charges, by up to 0.85 eV, though at none in a Mo or W dichalcogenide.", "definitions": "A defect counts as named while its guests stay near their sites and no other atom leaves its own by most of a bond. Other defects of the same atoms, such as swaps, weren't searched in full. Charge transition levels are thermodynamic, between the lowest shapes and spins found at each charge, and include the weakly screened energy of charging a sheet in vacuum. Of the band gaps, only the screened hybrid's and G₀W₀'s have that energy too, so a level just beyond another method's edge (a negative depth) can be inside a free sheet's gap. The screened hybrid's depths can be a few tenths of an eV too large, as its gap is mostly wider than G₀W₀'s and lacks spin–orbit coupling. A substrate or a dielectric would narrow the gap, and make donors and acceptors shallower. A carrier spreads over the cell if its mean weight on the outer half of the atoms is over 60% of that on all. A charge that is only such a carrier isn't counted, and a method that doesn't hold a charge has no value for its levels. A defect that is positive at mid-gap acts as a donor, and one that is negative as an acceptor, while a neutral one may still be a deep trap. There two charges are given where a level lies within 0.1 eV, and a neutral defect's spread carrier counts as given up. The screening length is 2π times the in-plane polarisability. One-electron levels are Kohn–Sham eigenvalues above that method's valence band, aligned by the far atoms with no charge correction. They're among the ten bands on either side of the last filled one, less those that spread over the cell. Without spin or spin–orbit coupling each holds two electrons. HSE06's solid reservoirs have r²SCAN+rVV10's cells, which are scaled to its own minimum unless they hold layers, chains or molecules. In a limit that is rich in one of the host's elements, the monolayer sets the other's, and no further compound is considered. A method in which the monolayer is unstable against its elements has no such limits. Heights count from the bent sheet, and nearest atoms are in Å from the defect's middle, with z along the normal. Moments are Hirshfeld's. A small v is a vacancy.", "notes": ["HSE06 suits metals poorly, so its formation energies that rest on metallic Ir are less sure, though the levels don't rest on that. In HSE06, r²SCAN+rVV10 and rev-vdW-DF2 that metal has a cohesion of about 6.4, 7.6 and 7.7 eV an atom.", "At the charge +2, r²SCAN+rVV10 didn't hold a further hole at the defect.", "At the charge +1, HSE06 didn't hold a further hole at the defect.", "At the charge -2, r²SCAN+rVV10 didn't hold a further electron at the defect."], "host_values": {"lattice_constants_Å": {"HSE06": [3.771], "r²SCAN+rVV10": [3.755], "rev-vdW-DF2": [3.75]}, "bonds_in_HSE06_Å": {"Hf–Se": [2.68]}, "band_gap_eV": {"HSE06": 1.36, "screened hybrid": 2.06, "r²SCAN+rVV10": 0.95, "rev-vdW-DF2": 0.57, "r²SCAN+rVV10 with spin–orbit coupling": 0.78, "G₀W₀ from r²SCAN, on HSE06's structure": 2.03}, "valence_band_from_the_vacuum_eV": {"HSE06": -6.14, "screened hybrid": -6.49, "r²SCAN+rVV10": -5.9, "rev-vdW-DF2": -5.69, "r²SCAN+rVV10 with spin–orbit coupling": -5.71}, "static_screening_length_in_r²SCAN+rVV10_Å": 133.8, "formation_energy_eV_per_formula_unit": {"HSE06": -4.65, "r²SCAN+rVV10": -4.4, "rev-vdW-DF2": -3.82}}, "formation_energy_when_neutral_eV": {"caution": "Some of these results are doubtful; see the notes after them.", "from fcc Ir and hcp Hf": {"HSE06": 4.32, "r²SCAN+rVV10": 4.45, "rev-vdW-DF2": 3.74}, "on the two limits": "They are lower bounds, since a guest's own compounds with the host's elements may form first, which can raise them by several eV.", "Hf-rich, with Ir from fcc Ir": {"HSE06": 4.32, "r²SCAN+rVV10": 4.45, "rev-vdW-DF2": 3.74}, "Se-rich, with Ir from fcc Ir": {"HSE06": -0.33, "r²SCAN+rVV10": 0.04, "rev-vdW-DF2": -0.08}, "notes_on_the_results": {"caution": ["A carrier spreads over the cell, so this value depends on the cell's size. In r²SCAN+rVV10 it moves by +0.21 eV from Γ to the zone's boundary."]}}, "charge_with_the_Fermi_level_at_mid_gap": {"HSE06": "-1", "screened hybrid": "-1", "r²SCAN+rVV10": "-1", "rev-vdW-DF2": "-1"}, "charges_stable_within_the_gap": {"HSE06": [0, -1], "screened hybrid": [0, -1]}, "charge_transition_levels": [{"transition": "(0/-1)", "caution": "Some of these results are doubtful; see the notes after them.", "from_the_vacuum_eV": {"HSE06": -5.94, "screened hybrid": -5.96, "r²SCAN+rVV10": -5.73, "rev-vdW-DF2": -5.53, "r²SCAN+rVV10 with spin–orbit coupling": -5.55}, "above_the_valence_band_eV": {"HSE06": 0.2, "screened hybrid": 0.53, "r²SCAN+rVV10": 0.17, "rev-vdW-DF2": 0.16, "r²SCAN+rVV10 with spin–orbit coupling": 0.16}, "below_the_conduction_band_eV": {"HSE06": 1.16, "screened hybrid": 1.52, "r²SCAN+rVV10": 0.79, "rev-vdW-DF2": 0.41, "r²SCAN+rVV10 with spin–orbit coupling": 0.62}, "notes_on_the_results": {"caution": ["A carrier spreads over the cell, so this is a shallow, band-like level whose depth is mostly set by the cell's size, above all in the screened hybrid. In r²SCAN+rVV10 it moves by -0.14 eV from Γ to the zone's boundary."]}}], "agreement_of_the_methods": "HSE06, r²SCAN+rVV10 and rev-vdW-DF2 agree on the sign of the formation energy from the elements, and span 0.71 eV, or 16% of the largest. HSE06, screened hybrid, r²SCAN+rVV10 and rev-vdW-DF2 agree on its charge at mid-gap. From the vacuum, the 4 functionals' (0/-1) levels span 0.43 eV, or 32% of HSE06's gap.", "states": [{"charge": 0, "method": "HSE06", "net_spin_μB": 1, "structure": "One Ir lies on a site of Hf, with 6 Se at 2.57 Å and 6 Hf at 3.63 (×3), 3.66 (×2) and 3.67 Å.", "Bader_charges_e": ["Ir +0.23"], "holes_spread_over_the_cell": 1, "one_electron_levels_in_the_gap_eV": {"HSE06": [], "r²SCAN+rVV10 with spin–orbit coupling": []}, "nearest_atoms": ["Ir 0.00 0.00 0.00", "Se 0.00 2.05 1.55", "Se 1.77 1.03 -1.55", "Se -1.77 1.03 -1.56", "Se 1.77 -1.01 1.56", "Se -1.77 -1.01 1.56", "Se 0.00 -2.04 -1.56", "Hf 1.82 -3.14 0.00", "Hf -1.82 -3.14 0.00", "Hf -3.64 0.01 0.00", "Hf 3.65 0.01 0.00", "Hf -1.82 3.17 -0.01", "Hf 1.83 3.18 -0.01"]}, {"charge": -1, "method": "HSE06", "net_spin_μB": 0, "structure": "One Ir lies on a site of Hf, with 6 Se at 2.57 Å and 6 Hf at 3.63 (×3) and 3.66 (×3) Å.", "Bader_charges_e": ["Ir +0.23"], "one_electron_levels_in_the_gap_eV": {"HSE06": [], "r²SCAN+rVV10 with spin–orbit coupling": []}, "charge_correction_eV": 0.44, "nearest_atoms": ["Ir 0.00 0.00 0.00", "Se -1.77 1.03 -1.55", "Se 0.00 2.05 1.55", "Se 1.76 1.03 -1.55", "Se 1.77 -1.02 1.56", "Se -0.01 -2.04 -1.56", "Se -1.78 -1.01 1.56", "Hf 1.81 -3.14 0.00", "Hf 3.63 0.01 0.00", "Hf -1.83 -3.14 0.00", "Hf -1.83 3.17 0.00", "Hf 1.82 3.17 0.00", "Hf -3.66 0.01 0.00"]}], "run_times": ["r²SCAN+rVV10 single point in our DFT code (36 atoms): 17 s on 4 vCPUs (AMD EPYC).", "r²SCAN+rVV10 rough relaxations of the search, up to eight in turn, in our DFT code, 13 runs (36 atoms): 44 to 1,984 s each on 4 vCPUs (AMD EPYC 9755).", "relaxations with a learned potential, and not DFT (36 atoms): 7 s on one shared H100.", "r²SCAN+rVV10 single point in our DFT code, 4 runs (108 atoms): 94 to 335 s each on 16 vCPUs (AMD EPYC, AMD EPYC 9755).", "r²SCAN+rVV10 relaxation in our DFT code, in which at least one calculation stopped for want of memory, 3 runs (108 atoms): 655 to 831 s each on 16 vCPUs (AMD EPYC 9755).", "r²SCAN+rVV10 relaxation in our DFT code, 3 runs (108 atoms): 21 to 23 s each on one H100.", "r²SCAN+rVV10 relaxation in our DFT code, 4 runs (108 atoms): 316 to 1,290 s each on 16 vCPUs (AMD EPYC 9755).", "HSE06 single point in our DFT code (108 atoms): 14 s on one H200.", "HSE06 relaxation in our DFT code, 4 runs (108 atoms): 15 to 42 s each on one H100.", "HSE06 search for a lower electronic state in our DFT code, 2 runs (108 atoms): 60 to 80 s each on one H100.", "r²SCAN+rVV10 search for a lower electronic state in our DFT code, 2 runs (108 atoms): 1,006 to 1,038 s each on 16 vCPUs (AMD EPYC 9755).", "screened hybrid single point in our DFT code (108 atoms): 45 s on one H200.", "screened hybrid single point with a search for a lower electronic state in our DFT code, 2 runs (108 atoms): 107 to 265 s each on one H100.", "rev-vdW-DF2 single point in our DFT code (108 atoms): 38 s on 16 vCPUs (AMD EPYC).", "rev-vdW-DF2 relaxation with a search for a lower electronic state in our DFT code, 2 runs (108 atoms): 170 to 459 s each on 16 vCPUs (AMD EPYC 9755).", "r²SCAN+rVV10 spin–orbit single point in our DFT code (108 atoms): 25 s on one H200.", "r²SCAN+rVV10 spin–orbit single point with a search for a lower electronic state in our DFT code, 2 runs (108 atoms): 35 to 73 s each on one H100."]}